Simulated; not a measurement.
{"formula": "SnTe", "space_group": "Fm-3m", "property": "surface energy and work function", "of": {"face": "(1 1 0)", "termination": "SnTe, with SnTe at 2.24 Å beneath it as cut"}, "method": {"name": "r²SCAN+rVV10 on a slab", "program": "dft", "known_error": "In our r²SCAN tests, work functions were 0.2 eV too low on average and up to 0.7 (37 faces of 16 crystals), and five elements' mean surface energies within 21% of measurement; compounds' are untested."}, "notes": ["The surface stress is rough: in our test on one face of a metal, it went from 0.8 to 1.9 N/m with the mesh and the thickness.", "The cut breaks 14.1 Sn–Te (3.16 Å) bonds per nm², for the two new faces together.", "The slab is bare and stoichiometric. A learned potential (PET-OMat) chose its cut and starting positions, from which r²SCAN+rVV10 relaxed it. A reconstruction may have been missed, and no other thickness was tried.", "The values leave out spin–orbit coupling.", "The remaining notes are on the crystal's structure and ground state.", "The ground state's two gaps alone don't show whether spin–orbit coupling has inverted the bands."], "caution": "The crystal's structure or ground state is in some doubt; see the notes after the results.", "structure": {"cell": {"a": 6.33}, "sites": [["Sn", "4a", 0, 0, 0], ["Te", "4b", 0.5, 0.5, 0.5]], "relaxed_in": "r²SCAN+rVV10", "starting_structure": "a measured one from the Crystallography Open Database", "slab": {"atoms": 14, "thickness_A": 15.7, "surface_cell": {"a": 4.48, "b": 6.33, "gamma": 90.0}}}, "values": {"surface_energy_J_per_m2": 0.45, "work_function_eV": 4.3, "tensile_surface_stress_averaged_over_directions_N_per_m": 0.5, "outer_atoms_move_out_from_slab_middle_A": {"Te": -0.04, "Sn": -0.16}}, "measured": ["Measured on SnTe (cubic, Fm-3m): work function 5.4 eV (298 K)."], "ground_state": {"method": "r²SCAN+rVV10", "program": "dft", "energy_above_hull_meV_per_atom": 0, "magnetic_order": "none"}, "notes_on_the_results": {"notes": ["Another cut of this face gives 0.41 J/m².", "The remaining notes are on the crystal's structure and ground state.", "The ground state's bands, in r²SCAN+rVV10, touch or overlap only slightly, and that functional can close a real gap."]}, "run_times": {"this_property": ["The learned potential PET-OMat, first guess at the structure, which DFT may not use (2 atoms): 9 s on 4 vCPUs (AMD EPYC).", "The learned potential PET-OMat, screening and relaxations of candidate slabs, 3 runs (at most 128 atoms): from 16 s (1 face) to 47 s (8 faces) on 16 vCPUs (AMD EPYC), summing to 84 s.", "r²SCAN+rVV10 relaxation in a fixed cell, 5 runs (cell with vacuum): from 40 s (10 atoms, 81 k-points, 4 steps) to 6.7 min (28 atoms, 30 k-points, 5 steps) on 16 vCPUs, summing to 11 min.", "r²SCAN+rVV10 single point, 5 runs: from 26 s (2 atoms, 3,393 k-points) to 58 s (4 atoms, 1,827 k-points) on 4 vCPUs (AMD EPYC), summing to 3.6 min.", "r²SCAN+rVV10 single point, 4 runs (cell with vacuum): from 31 s (14 atoms, 117 k-points) to 73 s (28 atoms, 63 k-points) on 16 vCPUs, summing to 3.0 min.", "r²SCAN+rVV10 single point with band energies, 5 runs (cell with vacuum): from 24 s (10 atoms, 169 k-points, bands at 23 k-points) to 2.8 min (28 atoms, 63 k-points, bands at 16 k-points) on 16 vCPUs, summing to 5.3 min.", "Together these used 5.7 vCPU-hours.", "These runs were for 5 cuts of its faces together."]}}